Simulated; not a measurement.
{"property": "energy of a planar fault in a random alloy", "host": "Au", "host_structure": "fcc", "alloy": "Au(1−x)Pd(x) at x = 0.083", "fault": "intrinsic stacking fault on (1 1 1)", "series": ["The intrinsic stacking fault on (1 1 1) in fcc Au(1−x)Pd(x)", "The intrinsic stacking fault on (1 1 1) in fcc Au with a guest on a twelfth of the sites of Au"], "definition": "The energy is the excess over the same cell before it slips, for each unit of area. It's the mean over six planes, each slipped in turn, with no atoms changing places, and so with no segregation. The alloy is taken as random, in the host's structure, and needn't be stable so.", "method": "r²SCAN in our DFT code, with plane waves and PAW, in a leaning periodic cell of 72 atoms with no vacuum, and one fault in its 14 Å. The cell is a special quasirandom one of our own making, with as many guests in each plane, annealed so that their pairs, and the changes in those on slipping, are near a random alloy's. Its volume and atoms were relaxed. After each slip the atoms and the cell's height relaxed again. The plane waves faded out smoothly about a cutoff of 420 eV, with Gaussian smearing of 0.2 eV, and energies are taken to zero width. It was relaxed on 3×3×2 k-points, and its energy is on 5×5×4. Our DFT code's search for lower electronic states ran on each final structure, on the coarser mesh, and included magnetic ones. PBEsol and RPBE repeated every slip as single points on r²SCAN's structures, at 360 and 360 eV. The structures were scaled by 0.990 for PBEsol and 1.018 for RPBE, which brings the pure host to that functional's own volume. As one of a random few per cent, r²SCAN's single points were repeated in VASP 6.6.1, at 520 eV and from our DFT code's moments, on the coarser mesh and with our DFT code's change to the finer one added. There is no spin–orbit coupling, and no vibration or temperature. r²SCAN took 3 such cells, from different seeds, and the energy is their mean. The other methods took the first alone, and add r²SCAN's change from that to the mean. The details below are the first's.", "known_errors": "The changes from the pure host missed their check against six measured alloys, of Cu, Ag, Ni and Ge. All fell, as measured, but five fell too far, and the median error was 91% (19 mJ/m²). In Cu that can take the energy below zero, where the measured ones stay positive. The one semiconductor was GeSi, whose measured change is within its own error. Real alloys needn't be random. Denser k-meshes moved three metallic alloys' energies by about 2 mJ/m² or less, which is up to a third of a small one. Six pure metals in this short cell were within 3 mJ/m² of their own records, which is 16% for Ag. Dilute cells from different seeds can be alike, and then understate the error. ", "fault_energy_mJ_per_m2": {"r2SCAN": 48.6, "PBEsol": 52.0, "RPBE": 40.1, "r2SCAN in VASP": 46.7}, "agreement": "The methods agree on the sign. They span 11.9, or 25% of their mean size.", "by_cell_r2SCAN_mJ_per_m2": [48.8, 48.3, 48.8], "by_slip_mJ_per_m2": {"r2SCAN": [49.1, 35.5, 45.9, 61.5, 49.3, 51.5], "PBEsol": [52.4, 40.5, 49.7, 63.4, 52.9, 54.4], "RPBE": [40.6, 28.6, 37.6, 51.1, 40.5, 43.0], "r2SCAN in VASP": [47.2, 33.6, 44.0, 59.4, 47.3, 49.8]}, "standard_deviation_of_single_slips_r2SCAN_mJ_per_m2": 8.4, "at_the_fault_r2SCAN": {"on_the_coarser_mesh_mJ_per_m2": 84.4, "expansion_along_the_normal_ang": 0.05, "bonds_across_a_plane": {"Au–Au": {"count": 30.3, "mean_ang": 2.929}, "Au–Pd": {"count": 5.3, "mean_ang": 2.905}, "Pd–Pd": {"count": 0.3, "mean_ang": 2.944}}}, "before_the_slip_r2SCAN": {"a_ang": 4.105, "a_over_the_host's": 0.9954, "bonds_in_the_cell": {"Au–Au": {"count": 362.0, "mean_ang": 2.907}, "Au–Pd": {"count": 68.0, "mean_ang": 2.879}, "Pd–Pd": {"count": 2.0, "mean_ang": 2.915}}, "mean_bader_charges_e": {"Au": -0.01, "Pd": 0.08}, "cell_ang": [[8.709, -5.028, 0.0], [0.0, 10.056, 0.0], [0.0, 0.0, 14.221]], "atoms_ang": ["Au 1.468 0.840 1.179", "Au 2.929 3.316 1.159", "Pd 4.357 0.834 1.184", "Au 5.778 3.315 1.167", "Au 7.247 0.835 1.178", "Au -0.001 8.380 1.186", "Au 1.463 5.863 1.185", "Au 2.928 -1.647 1.213", "Au 4.350 5.859 1.185", "Au 5.782 -1.644 1.208", "Au 7.246 -4.191 1.186", "Au 0.007 3.354 1.185", "Au 2.932 1.639 3.531", "Au 4.342 4.187 3.572", "Au 5.776 1.640 3.534", "Au 7.240 4.180 3.552", "Au -0.013 6.699 3.560", "Au 1.469 -0.851 3.560", "Au 2.909 6.704 3.573", "Pd 4.355 -0.852 3.561", "Au 5.797 -3.340 3.560", "Au 7.244 -0.846 3.560", "Au 0.011 1.670 3.555", "Au 1.472 4.188 3.563", "Au 0.005 -0.006 5.922", "Au 1.478 2.531 5.921", "Au 2.918 -0.007 5.907", "Au 4.349 2.538 5.942", "Au 5.794 -0.010 5.906", "Au 7.230 2.515 5.937", "Au 0.016 5.023 5.930", "Au 1.452 7.517 5.935", "Pd 2.900 5.033 5.929", "Au 4.345 -2.526 5.916", "Au 5.783 5.017 5.941", "Au 7.267 -2.522 5.935", "Au 1.459 0.842 8.291", "Au 2.912 3.372 8.297", "Au 4.361 0.867 8.296", "Pd 5.800 3.356 8.301", "Au 7.239 0.857 8.294", "Au -0.020 8.374 8.296", "Au 1.460 5.849 8.296", "Au 2.903 -1.674 8.297", "Au 4.354 5.846 8.279", "Au 5.804 -1.673 8.294", "Au 7.248 -4.208 8.296", "Au 0.008 3.358 8.313", "Au 2.902 1.706 10.678", "Au 4.345 4.177 10.658", "Au 5.797 1.697 10.667", "Au 7.251 4.189 10.647", "Au 0.016 6.690 10.663", "Au 1.459 -0.829 10.674", "Au 2.897 6.681 10.663", "Au 4.355 -0.829 10.671", "Au 5.801 -3.350 10.667", "Au 7.270 -0.825 10.673", "Au 0.008 1.701 10.666", "Pd 1.453 4.194 10.657", "Au 0.000 0.011 13.032", "Au 1.468 2.533 13.014", "Au 2.929 0.041 13.060", "Pd 4.359 2.517 13.026", "Au 5.786 0.037 13.055", "Au 7.246 2.518 13.027", "Au 0.015 5.028 13.018", "Au 1.464 7.555 13.046", "Au 2.907 5.003 13.014", "Au 4.351 -2.509 13.043", "Au 5.791 5.006 13.031", "Au 7.244 -2.504 13.048"]}, "run_times": ["r²SCAN relaxation of the perfect crystal, in our DFT code (1 atoms): 12 s on 8 vCPUs (AMD EPYC).", "r²SCAN relaxation and single point of the perfect alloy, in our DFT code, 3 runs (72 atoms): 707 to 2,066 s each on 16 vCPUs (AMD EPYC, Intel Xeon).", "r²SCAN relaxation and single point of the alloy, slipped on one plane, in our DFT code, 18 runs (72 atoms): 531 to 1,668 s each on 16 vCPUs (AMD EPYC, AMD EPYC 9755, Intel Xeon).", "PBEsol search for the perfect crystal's volume, in our DFT code (1 atoms): 5 s on 8 vCPUs (AMD EPYC).", "PBEsol single points on r²SCAN's structures, in our DFT code, 7 runs (72 atoms): 216 to 561 s each on 16 vCPUs (AMD EPYC, AMD EPYC 9755, Intel Xeon).", "RPBE search for the perfect crystal's volume, in our DFT code (1 atoms): 5 s on 8 vCPUs (AMD EPYC).", "RPBE single points on r²SCAN's structures, in our DFT code, 7 runs (72 atoms): 260 to 577 s each on 16 vCPUs (AMD EPYC, AMD EPYC 9755, Intel Xeon)."]}